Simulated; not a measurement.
{"formula": "EuF3", "space_group": "Pnma", "property": "relaxed structure and ground state", "method": {"name": "rev-vdW-DF2", "program": "VASP 6.6.1", "in_general": "The crystal is relaxed with density functional theory in VASP, a plane-wave PAW code, using rev-vdW-DF2, a nonlocal van der Waals functional, with spin. DFT starts from a learned potential's guess (PET-MAD or PET-OMat) where that lies near the starting structure, and from the starting structure too where the guess goes far. A few collinear magnetic orders are tried wherever a moment survives, and the relaxation keeps the starting symmetry unless such an order lowers it. All this is at 0 K, for perfectly ordered crystals, without zero-point energy, spin–orbit coupling or a Hubbard U. VASP gives the energies, forces and stresses, and our own optimiser moves the atoms and the cell, with the stress corrected for the finite cutoff.", "caveats": ["The ground state's runs didn't search the filling of the open d or f shell, so a state of lower energy, perhaps with a gap, may have been missed."]}, "caution": "Some of these results are doubtful; see the notes after them.", "structure": {"cell": {"a": 6.653, "b": 7.048, "c": 4.388}, "sites": [["Eu", "4c", 0.1339, 0.25, 0.0607], ["F", "4c", 0.4822, 0.25, 0.9254], ["F", "8d", 0.1653, 0.5656, 0.8954]], "relaxed_in": "rev-vdW-DF2", "starting_structure": "a measured one from the Crystallography Open Database", "before_relaxation": {"space_group": "Pnma", "cell": {"a": 6.616, "b": 7.013, "c": 4.392}, "sites": [["Eu", "4c", 0.135, 0.25, 0.063], ["F", "4c", 0.478, 0.25, 0.924], ["F", "8d", 0.171, 0.565, 0.893]]}}, "values": {"volume_Å3_per_atom": 12.86, "density_g_per_cm3": 6.75, "formation_energy_eV_per_atom": -3.779, "band_gap_eV": 0.0, "magnetic_order": "ferromagnetic", "net_spin_moment_μB_per_formula_unit": 6.0, "largest_atomic_spin_moment_μB": 5.94}, "measured": ["Measured at an unlisted temperature: a = 6.616 Å, b = 7.013 Å and c = 4.392 Å (Journal of Alloys and Compounds 347, 1, 2002; COD 1532444). The relaxed volume is 1.0% larger. In the measured cell, the relaxed fractional coordinates put every atom within 0.04 Å of its measured place."], "notes_on_the_results": {"notes": ["Relaxed EuF₃: space group Pnma, 16 atoms in the primitive cell, 12.86 Å³ per atom, 6.75 g/cm³", "Neighbours: Eu has 9 F at 2.35 to 2.47 Å. F1 has 3 Eu (1 at 2.36, 1 at 2.39 and 1 at 2.47 Å). F2 has 3 Eu (1 at 2.35, 1 at 2.37 and 1 at 2.38 Å). The shortest Eu–Eu distance is 3.72 Å.", "Formation energy: −3.779 eV per atom, from bcc Eu (space group Im-3m, antiferromagnetic in rev-vdW-DF2) and F₂ molecules.", "A moment of about 6 μB marks Eu as trivalent, or nearly so. The real trivalent ion has no moment in its ground state, since its orbital moment, which is left out here, cancels its spin. Functionals also tend to put its one empty majority-spin 4f level too low, which can make a gap far too narrow.", "Magnetism: ferromagnetic, with a net moment of 6.00 μB per formula unit (μ₀M = 1.360 T). The moments within atomic spheres, whose radii are about 0.4 of each atom's shortest bond and so grow with it, are Eu 5.94, F2 −0.03 μB.", "This is the lowest state found from 13 collinear starts. On the structure relaxed from parallel spins, rougher runs with fewer k-points give the states these energies in meV per Eu, by the share of Eu–Eu pairs that are opposed: parallel, 0; half at 3.72 Å, 1/4 at 3.98 Å, none at 4.39 Å and 1/4 at 4.43 Å, +17.3; all at 3.72 Å, all at 3.98 Å, none at 4.39 Å and none at 4.43 Å, +17.5; none at 3.72 Å, half at 3.98 Å, none at 4.39 Å and half at 4.43 Å, +20. With each relaxed and with the full k-points, the best other state lies 17.4 meV per Eu higher. The list leaves out further states, from +25 up.", "Band gap (rev-vdW-DF2): none, as the valence and conduction bands overlap, by at least 0.06 eV. The density of states at the Fermi level, averaged over about 0.1 eV, is 2.47 per eV per atom. Its spin polarisation is 100%, in favour of the majority spin. It is a half-metal: the minority spin has a gap of 5.15 eV, with the Fermi level 1.14 eV above the gap's lower edge. But rev-vdW-DF2 puts europium's filled 4f states too high, which often closes a gap, and makes what is said of the two spins unreliable. The electrons here nearly fill whole bands, so the real crystal may well be a semiconductor."], "on_the_method": {"caveats": ["A moment of about 6 μB marks Eu as trivalent, or nearly so. The real trivalent ion has no moment in its ground state, since its orbital moment, which is left out here, cancels its spin. Functionals also tend to put its one empty majority-spin 4f level too low, which can make a gap far too narrow.", "The density of states at the Fermi level, averaged over about 0.1 eV, is 2.47 per eV per atom. Its spin polarisation is 100%, in favour of the majority spin. It is a half-metal: the minority spin has a gap of 5.15 eV, with the Fermi level 1.14 eV above the gap's lower edge. But rev-vdW-DF2 puts europium's filled 4f states too high, which often closes a gap, and makes what is said of the two spins unreliable."]}}, "run_times": {"this_calculation": ["VASP, rev-vdW-DF2 single point, 18 runs (spin-polarised): from 2.0 min (16 atoms, 72 k-points, light settings) to 7.4 h (64 atoms, 20 k-points, light settings) on 32 vCPUs, summing to 16 h.", "The learned potential PET-OMat, finite-difference Hessian to precondition DFT's relaxation, 2 runs (16 atoms): 8 to 11 s each on 4 vCPUs.", "VASP, rev-vdW-DF2 relaxation, 2 runs (16 atoms, spin-polarised): 14 min (224 k-points, 3 steps) and 20 min (90 k-points, 6 steps) on 32 vCPUs.", "VASP, rev-vdW-DF2 single point with band energies (16 atoms, 224 k-points, bands at 157 k-points, spin-polarised): 16 min on 32 vCPUs (AMD EPYC).", "Together these used 546 vCPU-hours."]}}